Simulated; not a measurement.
{"formula": "C16H26Cl4N2O8Pt", "space_group": "P-1", "property": "refractive index and optical absorption", "method": {"name": "r²SCAN+rVV10 by independent particles, moved to HSE06's gap, without excitons, local fields, phonons or spin–orbit coupling", "program": "dft", "known_error": "In our tests on three crystals of molecules or rare-gas atoms the refractive index was 6 to 9% too high, partly because their relaxed cells are denser than the measured ones."}, "notes": ["If p, d or f levels of Pt form a band edge, spin–orbit coupling mixes them, which can brighten a weak or forbidden transition, though not one that parity forbids, and can shrink the spread between polarisations.", "If this gap lies between the filled and the empty d levels of Pt, excitations within that shell can absorb light far below it.", "The onsets rest on HSE06's gap, which is too narrow in such crystals, and leave out excitons, which lower a real edge and so take back much of that error, or reverse it. In our two tests, that gap lay 0.3 and 0.4 eV above the measured edge of absorption.", "Coordinates of k are in the reciprocal axes of the conventional cell.", "The remaining notes are on the crystal's structure and ground state.", "In a crystal of molecules, the gap in r²SCAN+rVV10 was typically 35 to 45% narrower than by G₀W₀ in our tests.", "With spin–orbit coupling a gap in r²SCAN+rVV10 is usually too narrow, so it needn't be nearer the real one than the gap without."], "caution": "Some of these results are doubtful; see the notes after them.", "structure": {"cell": {"a": 6.373, "b": 6.986, "c": 12.927, "alpha": 89.33, "beta": 88.08, "gamma": 70.91}, "sites": [["N", "2i", 0.4338, 0.3486, 0.1133], ["H", "2i", 0.0259, 1.0015, 0.6962], ["H", "2i", 0.0932, 0.3854, 0.4307], ["H", "2i", 0.1267, 0.3693, 0.1854], ["H", "2i", 0.1131, 0.4512, 0.0548], ["H", "2i", 0.1104, 0.8752, 0.5963], ["H", "2i", 0.162, 0.6079, 0.1531], ["H", "2i", 0.2768, 0.6221, 0.9533], ["H", "2i", 0.2772, 0.7729, 0.8004], ["H", "2i", 0.3188, 0.1816, 0.6638], ["H", "2i", 0.3831, 0.8999, 0.4764], ["H", "2i", 0.4571, 0.2143, 0.0739], ["H", "2i", 0.4694, 0.3928, 0.9014], ["H", "2i", 0.4898, 0.1617, 0.2444], ["Pt", "1a", 0, 0, 0], ["C", "2i", 0.1898, 0.4534, 0.1281], ["C", "2i", 0.2785, 0.6413, 0.442], ["C", "2i", 0.3235, 0.4764, 0.3685], ["C", "2i", 0.4098, 0.7707, 0.4261], ["C", "2i", 0.4298, 0.2688, 0.6496], ["C", "2i", 0.4516, 0.5277, 0.9469], ["C", "2i", 0.4553, 0.7149, 0.7839], ["C", "2i", 0.4853, 0.4507, 0.2931], ["O", "2i", 0.136, 0.6605, 0.5136], ["O", "2i", 0.1316, 0.9823, 0.6385], ["O", "2i", 0.208, 0.3482, 0.3745], ["O", "2i", 0.3899, 0.425, 0.7147], ["Cl", "2i", 0.1846, 0.9695, 0.1537], ["Cl", "2i", 0.2553, 0.1275, 0.9207]], "relaxed_in": "r²SCAN+rVV10", "starting_structure": "a measured one from the Crystallography Open Database"}, "values": {"refractive_index_at_long_wavelengths": 1.76, "electronic_permittivity": 3.11, "refractive_index_at_589_nm": 1.8, "refractive_index_at_589_nm_by_polarisation": {"at 57° from b": 1.64, "at 35° from b": 1.79, "at 44° from c": 1.96}, "birefringence_at_long_wavelengths": 0.277, "birefringence_at_589_nm": 0.318, "abbe_number": 25, "onset_of_direct_absorption_at_1_per_μm_eV": 3.93, "onset_above_band_gap_eV": 0.22, "onset_of_direct_absorption_at_10_per_μm_eV": 4.38, "direct_absorption_at_589_nm_per_μm": 0, "efficiency_of_an_ideal_solar_cell_0.5_μm_thick_by_direct_absorption_percent": 0.1}, "ground_state": {"method": "r²SCAN+rVV10", "program": "dft", "energy_above_hull_meV_per_atom": 223, "magnetic_order": "none"}, "notes_on_the_results": {"notes": ["Every transition is moved up by 1.13 eV, which makes the least direct gap 3.71 eV, as in HSE06. That is also its band gap.", "The transition across r²SCAN+rVV10's least direct gap, at the zone-boundary point k = (0.5, 0, 0.5), is forbidden or nearly so: its Kane energy 2|p|²/m is under 0.01 eV. The first transition at that point whose mean Kane energy is 1 eV or more lies 2.23 eV higher.", "Some polarisation reaches 1 per μm at 3.89 eV, and at 5.19 eV all of them do, a spread of 1.30 eV. The first polarisation lies at 13° from a and the last at 36° from b, 66° apart. In between, the strongest absorption falls back to 1.3 per μm, at 4.30 eV.", "Up to 11 eV, the mean ε₂, smoothed by 0.1 eV, has peaks of 2.2 at 4.6 eV, 3.1 at 5.7 eV, 3.4 at 6.9 eV and 1.3 at 8.3 eV.", "Spin–orbit coupling, which is left out, narrows the least direct gap by 0.21 eV, and may move the onsets by as much."]}, "run_times": {"this_property": ["HSE06 single point with band energies (57 atoms, 18 k-points, bands at 6 k-points): 28 s on 32 vCPUs (Intel Xeon).", "r²SCAN+rVV10 single point with independent-particle optics (57 atoms, 32 k-points, 236 bands, k·p interpolation between the k-points): 61 s on 16 vCPUs (Intel Xeon).", "r²SCAN+rVV10 single point with independent-particle optics (57 atoms, 32 k-points, 1 k-point for the optics, 84 empty bands): 56 s on 16 vCPUs (Intel Xeon).", "Together these used 46 vCPU-minutes."]}}